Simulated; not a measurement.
{"title": "On α-PdCl₂(110), one Pd atom takes 1 NMe₃", "sort": "ligand addition", "process": "A model of a step in thermal atomic layer etching. Materials and reagents are varied systematically, so this pair needn't be a known or workable etch.", "surface": "α-PdCl₂(110). The reacting atom is one of the top Pd atoms, chosen for its low coordination. It starts with 4 Cl as neighbours, of which no Cl is terminal.", "notation": "Each energy is that of its equation's right side less the left, so it's negative where energy is released. What isn't in square brackets is a gas. NMe₃ is trimethylamine.", "series": [{"series": "On chlorides, heavier halides and chlorinated surfaces, a metal atom takes 1 NMe₃", "what_changes": "the surface", "here": "α-PdCl₂(110)"}, {"series": "On α-PdCl₂(110), one Pd atom takes 1 of a neutral base", "what_changes": "the ligand", "here": "NMe₃"}, {"series": "On α-PdCl₂(110), one Pd atom takes one NMe₃ after another", "what_changes": "their number", "here": 1}], "method": {"slab": "The slab was cut from the crystal, at r²SCAN+rVV10's lattice, as a stoichiometric and nonpolar one whose ending the learned potential PET-MAD chose. Both its sides were relaxed in r²SCAN+rVV10 before its lowest atoms were held. For this record DFT relaxed all but the 20 held atoms of the slab's 72 (Pd₂₄Cl₄₈), in a periodic cell of 13.30 by 13.30 Å at 61° (1.55 nm²) that is 30 Å high.", "dft": "Plane-wave PAW DFT in our DFT code, with a cutoff of 570 eV (around which the plane waves fade out), a 2×2 mesh of k-points shifted from Γ by 0.5 and 0.5 of a step, Gaussian smearing of 0.02 eV and a dipole correction. Each gas is one molecule in a box, at the same cutoff. Structures were converged on r²SCAN+rVV10's own forces, to 0.03 eV/Å unless a doubt says otherwise, by our optimiser, in which a learned potential only chooses the next point. Each energy is then a single point with a search for lower electronic states, magnetic ones included. The values in HSE06-D3(BJ), rev-vdW-DF2 and RPBE are such single points on r²SCAN+rVV10's structures, and not those methods' own minima or saddles. RPBE has no dispersion term, so can put a state that dispersion binds, as it does a large adsorbed molecule, far too high.", "search": "Each changed surface was searched with the potential PET-MAD-S 1.6, learned from r²SCAN without spin, with D3(BJ) added, in 144 to 624 relaxations from random starts, short hot dynamics, ligands placed anew and hops of anions. Only forms in which every ligand is whole and bonded to the reacting atom, and no other metal atom has moved by over 1.6 Å, were counted. Those counts include a deeper search, from new starts and with more moves of anions, for the surface without its Pd atom and 2 Cl. The vacancy was also searched without the limit on moves. Molecules' shapes and spins were searched with the learned potential OrbMol-v2. DFT relaxed the lowest one or few of each, and its own lowest is given. A lower form may exist.", "crystal": "The bulk crystal is PdCl₂ in the space group Pnnm, relaxed in r²SCAN+rVV10, with a 6×2×6 mesh of k-points."}, "known_errors": ["This sort of step hasn't been checked against measurements on surfaces.", "A search with twice the effort and another seed led DFT to a form of one of the changed surfaces over 0.1 eV lower in 11 of 46 repeated cases (by up to 1.33 eV). Those repeats were made without any deeper search. On halides, slabs with 1.5 to 2.1 times the atoms changed 12 cases' energies by 0.076 eV on average (2.1% of their mean size), and by at most 0.22. VASP, on the same structures and where it found the same total moments, changed 26 cases' energies by 0.035 eV on average (1.3% of their mean size), and by at most 0.18. A finer k-mesh changed 24 cases' energies by 0.007 eV on average (0.2% of their mean size), and by at most 0.08.", "With two or more ligands on the atom, one search alone can miss a far lower form. ", "Molecules and crystals passed our check of the changes between like cases, against measured or tabulated enthalpies, which include the vibrations that these energies lack. r²SCAN+rVV10's mean errors, with their shares of the enthalpies' mean size, were 0.17 eV (5%) for 19 sublimations of halides, 0.10 eV (9%) for 13 gaseous dimers and adducts, 0.31 eV (33%) for 9 gas reactions that each exchange two to four F for Cl (half of it from InF₃ alone) and 0.33 eV (35%) for 4 reactions that form gaseous acetylacetonates. In the first two groups its values mostly lie above the enthalpies. On r²SCAN+rVV10's structures the four shares were 4, 8, 50 and 52% in HSE06-D3(BJ); 11, 10, 39 and 46% in rev-vdW-DF2; 43, 42, 41 and 53% in RPBE; 4, 5, 35 and 24% in ωB97M-V.", "Energies are electronic ones, extrapolated to no smearing, with no zero-point, thermal or entropy terms and no spin–orbit coupling. They hold for this slab and coverage, and the slab's size wasn't varied for this case.", "These are differences between minima. No barrier was calculated, nor any decomposition of the ligands, and each gas is the one written molecule, though some would condense or form larger ones."], "values": [{"quantity": "energy to take up the last ligand", "definition": "[the starting surface] + NMe₃ → [the surface with 1 NMe₃ on its Pd atom]", "eV": {"r²SCAN+rVV10": -0.5, "HSE06-D3(BJ)": -0.35, "rev-vdW-DF2": -0.47, "RPBE": 0.06}, "agreement": "The 3 methods with dispersion agree on the sign, and span 0.15 eV, or 30% of r²SCAN+rVV10's value. RPBE, without dispersion, has the opposite sign to r²SCAN+rVV10."}, {"quantity": "energy for the atom to leave with its ligands", "definition": "[the surface with 1 NMe₃ on its Pd atom] → [the surface without its Pd atom and 2 Cl] + PdCl₂(NMe₃)", "eV": {"r²SCAN+rVV10": 3.88, "HSE06-D3(BJ)": 4.13, "rev-vdW-DF2": 3.37, "RPBE": 1.13}, "agreement": "The 3 methods with dispersion agree on the sign, and span 0.76 eV, or 20% of r²SCAN+rVV10's value. RPBE, without dispersion, has the same sign as r²SCAN+rVV10."}, {"quantity": "energy for the atom to leave as its plain halide", "definition": "[the starting surface] → [the surface without its Pd atom and 2 Cl] + PdCl₂", "eV": {"r²SCAN+rVV10": 5.25, "HSE06-D3(BJ)": 5.58, "rev-vdW-DF2": 4.62, "RPBE": 2.37}, "agreement": "The 3 methods with dispersion agree on the sign, and span 0.96 eV, or 18% of r²SCAN+rVV10's value. RPBE, without dispersion, has the same sign as r²SCAN+rVV10."}, {"quantity": "energy of the whole removal from this site", "definition": "[the starting surface] + NMe₃ → [the surface without its Pd atom and 2 Cl] + PdCl₂(NMe₃)", "eV": {"r²SCAN+rVV10": 3.38, "HSE06-D3(BJ)": 3.77, "rev-vdW-DF2": 2.9, "RPBE": 1.2}, "agreement": "The 3 methods with dispersion agree on the sign, and span 0.87 eV, or 26% of r²SCAN+rVV10's value. RPBE, without dispersion, has the same sign as r²SCAN+rVV10."}, {"quantity": "energy of the vacancy's healing", "definition": "[the surface without its Pd atom and 2 Cl] → [the surface without its Pd atom and 2 Cl, with its other metal atoms free to change sites]", "eV": {"r²SCAN+rVV10": -1.26, "HSE06-D3(BJ)": -1.17, "rev-vdW-DF2": -1.23, "RPBE": -1.37}, "agreement": "The 3 methods with dispersion agree on the sign, and span 0.09 eV, or 7% of r²SCAN+rVV10's value. RPBE, without dispersion, has the same sign as r²SCAN+rVV10."}, {"quantity": "energy of the whole removal from the bulk crystal", "definition": "[one Pd atom's share of the bulk crystal] + NMe₃ → PdCl₂(NMe₃)", "eV": {"r²SCAN+rVV10": 1.08, "HSE06-D3(BJ)": 1.23, "rev-vdW-DF2": 0.97, "RPBE": 0.3}, "agreement": "The 3 methods with dispersion agree on the sign, and span 0.26 eV, or 24% of r²SCAN+rVV10's value. RPBE, without dispersion, has the same sign as r²SCAN+rVV10."}], "notes": ["In the search for the surface with 1 NMe₃ on its Pd atom, the learned potential met a form 0.32 eV below its own lowest, in which a ligand was no longer bonded to the reacting atom, and which DFT didn't calculate. That form was passed over, so the state may be metastable.", "For PdCl₂, a form whose total moment is 2 μB smaller lies only 0.21 eV higher in r²SCAN+rVV10. The other methods didn't calculate it.", "The energies of leaving and removal are to the vacancy at the atom's own site. Adding the energy of healing gives them once its neighbours have moved."], "states": {"about": "All of these are r²SCAN+rVV10's, unless a key names another method. An atom's number is its place in the cell, and a bonded neighbour is any atom within about 1.3 times the sum of the covalent radii. Atoms' moments are Hirshfeld's. A slab's gap and edges are those of the whole thin slab at its k-points, surface states and underside included, so they aren't the material's own. Those points omit Γ, so they can overstate even the slab's gap, and serve only to compare states. Where a molecule has no bound empty level, its LUMO is a state of its box. The dipole is the whole cell's, and is positive where its positive end is on top. Numbers differ from state to state. Positions are those of the reacting atom, its ligands and their bonded neighbours, or of the atoms around a vacancy, with the vacuum along +z.", "each": [{"state": "the starting surface", "formula": "Pd₂₄Cl₄₈", "bonded_neighbours_Å": {"Pd15": "Cl58 2.31, Cl59 2.31, Cl60 2.31, Cl69 2.31"}, "bonds_that_tie_it_to_the_surface_Å": {"Pd15": [2.31, 2.31, 2.31, 2.31]}, "bader_charges_e": {"Pd15": 0.69}, "gap_eV": {"r²SCAN+rVV10": 1.17, "HSE06-D3(BJ)": 2.55}, "band_edges_from_the_vacuum_eV": {"r²SCAN+rVV10": {"highest_filled": -6.67, "lowest_empty": -5.5}, "HSE06-D3(BJ)": {"highest_filled": -7.51, "lowest_empty": -4.96}}, "dipole_e_Å": 0.0, "positions_Å": "Pd15 13.48 4.01 14.07; Cl58 12.97 1.76 14.23; Cl59 11.26 4.66 14.22; Cl60 13.98 6.27 14.00; Cl69 15.70 3.36 14.00"}, {"state": "the surface with 1 NMe₃ on its Pd atom", "formula": "Pd₂₄C₃H₉NCl₄₈", "other_starts_relaxed_by_dft_lie_higher_by_eV": [0.07, 0.72], "bonded_neighbours_Å": {"Pd15": "N73 2.13, Cl58 2.34, Cl69 2.35, Cl59 2.35"}, "bonds_that_tie_it_to_the_surface_Å": {"Pd15": [2.34, 2.35, 2.35]}, "ligands'_bonds_to_metal_atoms_Å": ["NMe₃: N73–Pd15 2.13"], "rise_from_its_starting_place_Å": 1.14, "bader_charges_e": {"Pd15": 0.71, "N73": -0.98, "sum over the ligands": 0.29}, "gap_eV": {"r²SCAN+rVV10": 0.97, "HSE06-D3(BJ)": 2.3}, "band_edges_from_the_vacuum_eV": {"r²SCAN+rVV10": {"highest_filled": -5.44, "lowest_empty": -4.47}, "HSE06-D3(BJ)": {"highest_filled": -6.24, "lowest_empty": -3.94}}, "dipole_e_Å": 0.93, "positions_Å": "Pd15 13.69 3.85 15.21; Cl58 13.03 1.90 14.10; Cl59 11.47 4.63 15.08; Cl69 15.85 3.19 14.59; N73 14.40 5.15 16.73; C74 15.64 5.89 16.38; C75 14.69 4.19 17.81; C76 13.40 6.13 17.20; H77 16.42 5.19 16.09; H78 15.97 6.45 17.26; H79 15.43 6.57 15.56; H80 13.78 3.66 18.08; H81 15.45 3.48 17.48; H82 15.06 4.73 18.69; H83 13.81 6.67 18.06; H84 12.49 5.61 17.49; H85 13.17 6.83 16.40"}, {"state": "NMe₃", "formula": "C₃H₉N", "bader_charges_e": {"N1": -1.03}}, {"state": "the surface without its Pd atom and 2 Cl", "formula": "Pd₂₃Cl₄₆", "other_starts_relaxed_by_dft_lie_higher_by_eV": [0.06, 0.14, 0.23, 0.41], "bonded_neighbours_Å": {"Cl57": "Pd16 2.24", "Cl66": "Pd21 2.24", "Pd16": "Cl57 2.24, Cl60 2.31, Cl59 2.38, Cl41 2.42", "Pd21": "Cl66 2.24, Cl65 2.31, Cl62 2.38, Cl40 2.42"}, "gap_eV": {"r²SCAN+rVV10": 0.56, "HSE06-D3(BJ)": 1.68}, "dipole_e_Å": -0.51, "positions_Å": "Pd16 12.09 7.14 13.87; Pd21 15.55 1.28 13.87; Cl57 14.22 6.67 14.40; Cl66 16.16 3.37 14.40"}, {"state": "PdCl₂(NMe₃)", "formula": "PdC₃H₉NCl₂", "other_starts_relaxed_by_dft_lie_higher_by_eV": [0.04, 0.42], "bonded_neighbours_Å": {"Pd1": "N4 2.02, Cl2 2.26, Cl3 2.27"}, "bader_charges_e": {"Pd1": 0.68, "Cl2": -0.54, "Cl3": -0.55, "N4": -0.94}, "homo_lumo_gap_eV": {"r²SCAN+rVV10": 1.22, "HSE06-D3(BJ)": 2.56}, "positions_Å": "Pd1 8.33 6.60 9.82; Cl2 10.33 6.12 10.76; Cl3 6.12 6.71 9.29; N4 8.91 7.88 8.37; C5 8.22 9.18 8.60; C6 8.50 7.31 7.06; C7 10.37 8.11 8.35; H8 7.15 9.03 8.57; H9 8.54 9.88 7.81; H10 8.52 9.57 9.57; H11 8.99 6.35 6.92; H12 7.42 7.18 7.05; H13 8.81 8.00 6.27; H14 10.59 8.81 7.54; H15 10.88 7.17 8.19; H16 10.69 8.52 9.30"}, {"state": "PdCl₂", "formula": "PdCl₂", "other_starts_relaxed_by_dft_lie_higher_by_eV": [0.21], "bonded_neighbours_Å": {"Pd1": "Cl2 2.18, Cl3 2.18"}, "bader_charges_e": {"Pd1": 0.68, "Cl3": -0.34}, "moments_muB": {"molecule": 2.0, "Pd1": 1.11, "Cl2": 0.44, "Cl3": 0.44}}, {"state": "the surface without its Pd atom and 2 Cl, with its other metal atoms free to change sites", "formula": "Pd₂₃Cl₄₆", "other_starts_relaxed_by_dft_lie_higher_by_eV": [0.2], "bonded_neighbours_Å": {"Pd7": "Cl54 2.34, Cl42 2.34, Cl66 2.35, Cl57 2.35", "Cl66": "Pd21 2.31, Pd7 2.35", "Cl57": "Pd16 2.31, Pd7 2.35", "Pd21": "Cl66 2.31, Cl40 2.32, Cl62 2.32, Cl65 2.35", "Pd16": "Cl57 2.31, Cl41 2.32, Cl59 2.32, Cl60 2.35"}, "gap_eV": {"r²SCAN+rVV10": 1.15, "HSE06-D3(BJ)": 2.52}, "dipole_e_Å": -0.06}]}, "run_times": ["r²SCAN+rVV10 relaxation in our DFT code, with the learned potential PET-MAD choosing the steps, 11 runs (69 to 85 atoms): 73 to 204 s each on 16 vCPUs (AMD EPYC, Intel Xeon).", "r²SCAN+rVV10 single point in our DFT code, with a search for lower electronic states, 11 runs (69 to 85 atoms): 281 to 1,016 s each on 16 vCPUs (AMD EPYC, Intel Xeon).", "search for low forms with the learned potential PET-MAD and D3(BJ), 5 runs (69 to 85 atoms): 816 to 2,567 s each on 16 vCPUs (AMD EPYC, Intel Xeon).", "search for low forms with the learned potential PET-MAD and D3(BJ) (72 atoms): 935 s on 32 vCPUs (AMD EPYC).", "rev-vdW-DF2 single point in our DFT code, with a search for lower electronic states, 4 runs (69 to 85 atoms): 170 to 320 s each on 16 vCPUs (AMD EPYC).", "RPBE single point in our DFT code, with a search for lower electronic states, 4 runs (69 to 85 atoms): 154 to 439 s each on 16 vCPUs (AMD EPYC, Intel Xeon).", "HSE06-D3(BJ) single point in our DFT code, with a search for lower electronic states, 2 runs (69 to 72 atoms): 30 to 31 s each on one H200.", "HSE06-D3(BJ) single point in our DFT code, with a search for lower electronic states, 2 runs (69 to 85 atoms): 46 to 82 s each on one H100.", "search for a molecule's low forms with the learned potential OrbMol-v2, 3 runs (3 to 16 atoms): 14 to 40 s each on 8 vCPUs (AMD EPYC, Intel Xeon).", "r²SCAN+rVV10 relaxation of a molecule in our DFT code, with the learned potential OrbMol-v2 choosing the steps, 6 runs (3 to 16 atoms): 16 to 369 s each on 16 vCPUs (AMD EPYC, Intel Xeon).", "r²SCAN+rVV10 single point of a molecule in our DFT code, with a search for lower electronic states, 5 runs (3 to 16 atoms): 40 to 174 s each on 8 vCPUs (AMD EPYC, Intel Xeon).", "rev-vdW-DF2 single point of a molecule in our DFT code, with a search for lower electronic states, 3 runs (3 to 16 atoms): 22 to 48 s each on 8 vCPUs (AMD EPYC, Intel Xeon).", "RPBE single point of a molecule in our DFT code, with a search for lower electronic states, 3 runs (3 to 16 atoms): 11 to 41 s each on 8 vCPUs (AMD EPYC, Intel Xeon).", "HSE06-D3(BJ) single point of a molecule in our DFT code, with a search for lower electronic states (13 atoms): 30 s on 8 vCPUs (AMD EPYC).", "ωB97M-V single point of a molecule in our DFT code, with a search for lower electronic states (13 atoms): 89 s on 8 vCPUs (AMD EPYC).", "r²SCAN+rVV10 single point of a molecule in our DFT code, with a search for lower electronic states (16 atoms): 237 s on 16 vCPUs (Intel Xeon).", "HSE06-D3(BJ) single point of a molecule in our DFT code, with a search for lower electronic states (16 atoms): 14 s on one H100.", "ωB97M-V single point of a molecule in our DFT code, with a search for lower electronic states (16 atoms): 25 s on one H100.", "HSE06-D3(BJ) single point of a molecule in our DFT code, with a search for lower electronic states (3 atoms): 18 s on one H200.", "ωB97M-V single point of a molecule in our DFT code, with a search for lower electronic states (3 atoms): 37 s on one H200.", "r²SCAN+rVV10 single point of the bulk crystal in our DFT code, with a search for lower electronic states (6 atoms): 10 s on 16 vCPUs (AMD EPYC).", "rev-vdW-DF2 single point of the bulk crystal in our DFT code, with a search for lower electronic states (6 atoms): 7 s on 16 vCPUs (AMD EPYC).", "RPBE single point of the bulk crystal in our DFT code, with a search for lower electronic states (6 atoms): 5 s on 16 vCPUs (AMD EPYC).", "HSE06-D3(BJ) single point of the bulk crystal in our DFT code, with a search for lower electronic states (6 atoms): 12 s on one H200."]}